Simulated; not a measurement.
{"formula": "YNiPdGe2", "space_group": "I-4m2", "property": "plasma frequency and Fermi velocity", "method": {"name": "r²SCAN", "program": "The DFT code and BoltzTraP2 26.3.1", "known_error": "In our tests on 28 metals, its plasma frequencies missed the measured ones by 13% in the median and were mostly too high, most of all in the magnets Fe and FeSn, at 1.7 and 2.6 times the measured."}, "notes": ["BoltzTraP2 interpolated the bands from 264 irreducible k-points. The sums over the Fermi surface are at 300 K, without spin–orbit coupling. The plasma frequency is Drude's, unscreened. All electrons are taken to have one mean free path λ, which isn't calculated. Correlations that make electrons heavier are left out."], "structure": {"cell": {"a": 4.145, "c": 9.968}, "sites": [["Y", "2a", 0, 0, 0], ["Ni", "2c", 0, 0.5, 0.25], ["Pd", "2d", 0, 0.5, 0.75], ["Ge", "4e", 0, 0, 0.3765]], "relaxed_in": "r²SCAN", "starting_structure": "a calculated one from the Alexandria database"}, "values": {"plasma_frequency_eV": 5.07, "rms_fermi_velocity_1e5_m_per_s": 5.29, "resistivity_times_mean_free_path_1e-16_ohm_m2": 11.1, "lowest_plasma_frequency_eV": 4.39, "highest_plasma_frequency_eV": 6.21, "resistivity_times_mean_free_path_along_best_axis_1e-16_ohm_m2": 8.06, "resistivity_times_mean_free_path_along_worst_axis_1e-16_ohm_m2": 13.7}, "ground_state": {"method": "r²SCAN", "program": "dft", "energy_above_hull_meV_per_atom": 35, "magnetic_order": "none"}, "notes_on_the_results": {"notes": ["The plasma frequency is 4.39 eV in the ab plane and 6.21 along c, with a root mean square of 5.07. On their own k-mesh, these sums have 0.60 states per eV and atom at the Fermi level.", "The resistivity times λ is 13.7 × 10⁻¹⁶ Ω m² in the ab plane and 8.06 along c, with a harmonic mean of 11.1."]}, "run_times": {"this_property": ["r²SCAN single point with band energies, 3 runs (5 atoms, 512 k-points): from 14 s (bands at 89 k-points) to 30 s (bands at 320 k-points) on 4 vCPUs (AMD EPYC), summing to 69 s.", "BoltzTraP2, band interpolation and Boltzmann transport, 2 runs (5 atoms, 4 bands): 10 s (89 irreducible k-points) and 10 s (264 irreducible k-points) on 4 vCPUs (AMD EPYC).", "Together these used 5.9 vCPU-minutes."]}}